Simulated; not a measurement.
{"material": "amorphous La₅₇Ta₃₇Ba₆ oxide", "family": "optical oxide films and glasses", "design": {"base": "La", "second": "Ta", "second_percent": 37, "third": "Ba", "third_percent": 6, "fourth": null, "fourth_percent": 0}, "nominal_atomic_percent": {"Ba": 2.11, "La": 20.07, "O": 64.79, "Ta": 13.03}, "method": "One cell of this glass, which learned potentials quenched from the melt and DFT then relaxed. One cell's values scatter about the glass's. Springs kept the hot anions from pairing. So fast a quench leaves more disorder than a real glass has, and the composition may really crystallise or unmix. VASP then calculated the cells in r²SCAN+rVV10 at one k-point, without spin. A cell counts as relaxed if no force is over 0.15 eV/Å. A learned potential proposes how the ions follow a strain or a field, and directions in which it slides are pinned. That can leave one cell's modulus a fifth too high. The moduli are Voigt's averages, an upper bound. Neighbours are counted within 1.32 times the cation's usual distance to its three nearest anions, and their means are over the cations. The mean bond length averages each kind of bond's median. The formation energy is from the elements' crystals and molecules, whose runs had their own cutoff and k-meshes, with no correction. The electrons' responses are plain r²SCAN's. The spectrum is of independent electrons on a finer mesh, with the empty bands raised by HSE06's shift. Tauc's line is fitted where α is 30,000 to 200,000 per cm, and no gap is given where it ends well below the cells' lowest transitions. The index is at 633 nm, from ε∞ in a finite field, with that spectrum's dispersion.", "check_against_measurements": {"summary": "Against measurements on dense films and bulk glasses of oxides and oxynitrides, this method's mean error, and its root-mean-square error in a change, were: density 1% low and 5% (45 cases); Young's modulus 18% low and 21% (29 cases); index 1% high and 3% (34 cases); dielectric constant κ 3% low and 37% (76 cases); Tauc gap 13% low and 23% (31 cases, and 1 with no value). Over amorphous materials of all sorts, they were 1% high and 2% for 50 bond lengths, and 1% high and 13% for 53 coordination numbers. No formation energy or thermal conductivity was compared.", "properties": {"density": {"bar": "met", "least_change_taken_as_resolved": "12%"}, "Young's modulus": {"bar": "missed, with an error in a change of 21% (23% among films), against a bar of 11% and 64% for predicting no change", "least_change_taken_as_resolved": "26%"}, "refractive index": {"bar": "missed, with an error in a change of 4.1% among films, against a bar of 3.5% and 19% for predicting no change", "least_change_taken_as_resolved": "7%"}, "dielectric constant κ": {"bar": "missed, with an error in a change of 37% (45% among films), against a bar of 15% and 90% for predicting no change", "least_change_taken_as_resolved": "57%"}, "Tauc gap": {"bar": "missed, with an error in a change of 23%, against a bar of 9% and 39% for predicting no change", "least_change_taken_as_resolved": "26%"}, "mean bond length": {"bar": "missed, with an error in a change of 2.7% among films, against a bar of 2% and 22% for predicting no change", "least_change_taken_as_resolved": "4%"}, "mean coordination number": {"bar": "missed, with an error in a change of 13% (15% among films), against a bar of 10% and 69% for predicting no change", "least_change_taken_as_resolved": "17%"}}}, "known_limit": "In the comparison with measurements, five of nine films with much La or Zr had a calculated κ of 1.6 to 1.8 times the measured one, though two of LaLuO₃ had a third too little. So a rise in κ that comes from adding either may not be real.", "atoms_in_the_cell": {"Ba": 2, "La": 21, "O": 66, "Ta": 13}, "density_g_per_cm3": 6.923, "youngs_modulus_gpa": 78.118, "mean_coordination": 6.639, "mean_bond_length_angstrom": 2.365, "formation_energy_ev_per_atom": -3.53, "bulk_modulus_gpa": 67.222, "shear_modulus_gpa": 29.9, "failures": [], "structure_from_the_learned_potential": {"cubic_cell_side_angstrom": 11.682, "positions_angstrom": {"Ba": [[1.438, 10.034, 7.948], [9.04, 10.578, 5.667]], "La": [[10.061, 4.485, 6.375], [4.66, 5.718, 10.693], [4.235, 9.396, 4.694], [7.437, 3.562, 11.457], [2.589, 10.765, 1.358], [3.795, 2.014, 3.436], [1.442, 2.193, 7.139], [4.756, 3.54, 6.784], [7.002, 8.951, 1.773], [6.991, 6.229, 7.458], [5.082, 9.266, 10.513], [1.14, 7.694, 11.144], [8.572, 6.94, 10.484], [10.145, 0.875, 1.85], [7.76, 2.277, 3.883], [9.854, 5.389, 2.025], [10.861, 3.379, 10.202], [8.648, 10.708, 10.019], [3.387, 1.778, 10.279], [1.556, 5.648, 8.23], [0.722, 7.729, 4.882]], "O": [[0.363, 3.078, 0.636], [3.184, 2.438, 5.599], [7.121, 3.91, 7.152], [0.475, 0.057, 0.945], [4.938, 6.598, 3.0], [0.47, 5.122, 2.455], [2.677, 6.247, 0.938], [9.333, 6.021, 8.284], [9.394, 4.824, 11.457], [8.915, 2.266, 6.168], [7.77, 1.523, 1.093], [11.651, 3.881, 8.037], [2.605, 7.994, 3.311], [3.422, 0.577, 8.052], [1.881, 9.774, 5.354], [7.556, 8.906, 11.083], [5.566, 3.776, 3.967], [11.509, 6.35, 6.59], [2.985, 3.456, 8.403], [5.614, 4.667, 1.118], [2.44, 7.501, 6.806], [8.462, 0.266, 7.988], [0.828, 1.427, 3.562], [9.381, 10.22, 1.348], [11.28, 10.314, 9.988], [0.701, 9.053, 1.347], [9.175, 8.709, 8.801], [6.907, 5.992, 4.891], [4.709, 9.322, 2.43], [2.297, 3.5, 2.488], [6.838, 5.369, 10.051], [10.246, 7.907, 3.432], [5.699, 1.95, 11.048], [9.589, 5.607, 4.391], [10.361, 3.091, 3.02], [5.673, 7.595, 9.048], [10.235, 0.992, 10.991], [6.167, 10.927, 9.187], [10.254, 7.595, 0.654], [6.076, 10.827, 0.483], [5.478, 10.976, 5.986], [0.09, 7.551, 8.978], [8.779, 7.558, 6.232], [8.624, 2.805, 9.275], [8.942, 0.466, 3.703], [5.333, 7.461, 0.478], [7.724, 6.675, 2.463], [3.939, 1.029, 1.071], [0.457, 0.235, 6.139], [11.08, 8.983, 6.519], [2.243, 11.305, 10.693], [5.979, 1.551, 7.632], [3.113, 3.814, 11.431], [0.856, 1.577, 9.553], [2.994, 7.217, 9.526], [5.277, 7.912, 6.287], [7.634, 8.88, 4.047], [7.828, 4.088, 2.38], [2.868, 11.42, 3.7], [3.122, 8.786, 0.316], [4.472, 5.698, 7.698], [0.494, 3.774, 5.206], [0.803, 5.309, 10.885], [11.462, 10.361, 3.533], [4.058, 9.633, 8.113], [5.888, 1.078, 2.903]], "Ta": [[7.888, 2.065, 7.737], [10.632, 8.964, 1.906], [4.137, 7.633, 7.726], [8.312, 7.117, 4.417], [3.782, 7.614, 1.846], [6.227, 5.149, 2.82], [1.077, 11.31, 4.488], [5.927, 0.896, 0.982], [5.069, 11.401, 7.732], [10.352, 7.669, 7.697], [1.675, 4.429, 0.769], [0.307, 0.156, 10.749], [0.506, 3.353, 3.419]]}}, "structure_relaxed_by_dft": {"cubic_cell_side_angstrom": 11.655, "positions_angstrom": {"Ba": [[1.428, 9.998, 7.906], [8.995, 10.591, 5.684]], "La": [[10.02, 4.449, 6.38], [4.634, 5.668, 10.689], [4.189, 9.368, 4.73], [7.424, 3.537, 11.469], [2.66, 10.754, 1.349], [3.791, 2.032, 3.4], [1.439, 2.184, 7.1], [4.763, 3.528, 6.718], [6.973, 8.949, 1.765], [6.978, 6.222, 7.406], [5.047, 9.214, 10.448], [1.118, 7.708, 11.102], [8.523, 6.915, 10.467], [10.168, 0.886, 1.852], [7.77, 2.29, 3.936], [9.844, 5.385, 2.019], [10.827, 3.362, 10.201], [8.69, 10.687, 10.056], [3.395, 1.779, 10.209], [1.534, 5.619, 8.226], [0.706, 7.663, 4.853]], "O": [[0.258, 3.142, 0.708], [3.169, 2.454, 5.563], [7.169, 3.885, 7.087], [0.575, 0.135, 0.95], [4.881, 6.521, 3.024], [0.473, 5.165, 2.51], [2.656, 6.213, 0.935], [9.292, 6.011, 8.268], [9.356, 4.829, 11.438], [8.952, 2.189, 6.198], [7.784, 1.4, 0.962], [11.607, 3.857, 8.04], [2.556, 7.939, 3.3], [3.392, 0.583, 7.973], [1.848, 9.73, 5.314], [7.52, 8.912, 11.084], [5.567, 3.749, 4.021], [11.469, 6.327, 6.598], [2.98, 3.458, 8.362], [5.591, 4.627, 1.148], [2.444, 7.451, 6.743], [8.422, 0.238, 8.032], [0.796, 1.435, 3.565], [9.373, 10.216, 1.286], [11.306, 10.252, 9.996], [0.702, 9.1, 1.291], [9.161, 8.698, 8.807], [6.912, 5.979, 4.859], [4.692, 9.258, 2.488], [2.277, 3.501, 2.47], [6.796, 5.322, 10.063], [10.215, 7.856, 3.396], [5.674, 1.971, 10.991], [9.587, 5.607, 4.409], [10.31, 3.096, 3.069], [5.698, 7.563, 8.992], [10.261, 0.968, 10.969], [6.076, 10.963, 9.216], [10.246, 7.578, 0.629], [5.865, 10.761, 0.521], [5.514, 10.943, 5.956], [0.105, 7.555, 8.943], [8.745, 7.566, 6.22], [8.6, 2.794, 9.294], [8.909, 0.475, 3.683], [5.319, 7.418, 0.5], [7.687, 6.652, 2.451], [3.914, 1.093, 1.065], [0.455, 0.219, 6.128], [11.032, 8.968, 6.481], [2.309, 11.247, 10.641], [5.967, 1.554, 7.591], [3.062, 3.786, 11.385], [0.897, 1.591, 9.554], [3.015, 7.244, 9.491], [5.284, 7.876, 6.253], [7.686, 8.903, 3.999], [7.817, 4.048, 2.384], [2.859, 11.416, 3.704], [3.124, 8.748, 0.334], [4.481, 5.658, 7.676], [0.501, 3.79, 5.228], [0.793, 5.306, 10.835], [11.399, 10.348, 3.476], [4.051, 9.602, 8.025], [5.907, 1.143, 2.856]], "Ta": [[7.872, 2.047, 7.749], [10.617, 8.969, 1.892], [4.125, 7.584, 7.689], [8.325, 7.13, 4.391], [3.767, 7.579, 1.86], [6.221, 5.131, 2.854], [1.053, 11.283, 4.459], [5.9, 0.891, 0.947], [5.042, 11.371, 7.697], [10.32, 7.658, 7.675], [1.655, 4.444, 0.773], [0.368, 0.146, 10.728], [0.491, 3.372, 3.434]]}}, "run_times": ["melt and quench on the learned potential PET-MAD-S 1.6 (with VASP's single points, to correct its pressure), 6 runs (97 to 102 atoms): 10,922 to 19,873 s each on 4 vCPUs (AMD EPYC).", "r²SCAN+rVV10 relaxation in VASP, 6 runs (97 to 102 atoms): 1,378 to 14,028 s each on 16 vCPUs (AMD EPYC).", "r²SCAN response to a field in VASP, 3 runs (97 to 102 atoms): 2,974 to 3,980 s each on 16 vCPUs (AMD EPYC).", "r²SCAN+rVV10 force constants in VASP, 3 runs (97 to 102 atoms): 1,301 to 1,485 s each on 16 vCPUs (AMD EPYC).", "r²SCAN+rVV10 elastic constants in VASP, 5 runs (97 to 102 atoms): 941 to 5,375 s each on 16 vCPUs (AMD EPYC).", "HSE06 levels in VASP, 3 runs (97 to 102 atoms): 363 to 513 s each on 16 vCPUs (AMD EPYC).", "r²SCAN optical spectrum in VASP, 3 runs (97 to 102 atoms): 952 to 1,289 s each on 16 vCPUs (AMD EPYC, Intel Xeon)."]}